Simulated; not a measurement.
{"formula": "NbW3", "space_group": "Fm-3m", "property": "optical response and colour of a metal", "method": {"name": "r²SCAN", "program": "dft", "known_error": "In our tests on 21 metals, its reflectance near 633 nm missed the measured one by 4 percentage points in the median, but by 19 to 28 in copper, TiN and AuAl₂, and in an earlier test by 38 in VN."}, "notes": ["The spectrum is that of independent particles, without local fields or spin–orbit coupling. The free electrons' damping isn't calculated, but taken as 0.1 eV. The transitions between bands are smeared by 0.1 eV, and their lifetimes, which would smooth peaks and dips, are left out.", "A reflectance is a flat surface's at normal incidence, and the colour is that of its mirror reflection in daylight. They and ε are means over polarisations. The film is free-standing and has that mean ε, and the sunlight is AM1.5G. The sphere is far smaller than the wavelength, and a value for a range is a mean over photon energy.", "The lowest plasmon is taken as the first energy at which ε₁ rises through zero with an ε₂ under 2, or under 5 if that zero is sharp. The strongest peak of energy loss can lie far higher. Over 8 eV ε₁ often grazes zero, so the plasmon can be many eV wide, and another zero could have counted. Its energy hasn't been tested against measurement."], "structure": {"cell": {"a": 6.39}, "sites": [["Nb", "4a", 0, 0, 0], ["W", "4b", 0.5, 0.5, 0.5], ["W", "8c", 0.25, 0.25, 0.25]], "relaxed_in": "r²SCAN", "starting_structure": "a calculated one from the Open Quantum Materials Database"}, "values": {"unscreened_plasma_energy_of_free_electrons_eV": 7.2, "lowest_plasmon_eV": 15.25, "interband_onset_eV": null, "reflectance_percent": {"450 nm": 52, "550 nm": 53, "633 nm": 60, "650 nm": 61}, "permittivity_at_633_nm": {"ε1": -4.6, "ε2": 23}, "interband_ε2": {"0.5 eV": 37, "0.75 eV": 34, "1 eV": 31, "1.25 eV": 32, "1.5 eV": 30, "2 eV": 21, "3 eV": 21, "5 eV": 22}, "plasmonic_quality_−ε1/ε2_at_633_nm": 0.2, "colour_CIELAB": {"L*": 79, "a*": 3, "b*": 2, "C*": 3}, "sunlight_absorbed_by_an_opaque_piece_percent": 36, "daylight_through_a_10_nm_film_percent": 21, "absorption_of_a_small_sphere_in_water_um2_per_um3": {"400 to 700 nm": 12, "700 to 1350 nm": 4.2}, "mean_interband_ε2_from_800_to_2500_nm": 32}, "ground_state": {"method": "r²SCAN", "program": "dft", "energy_above_hull_meV_per_atom": 0, "magnetic_order": "none"}, "notes_on_the_results": {"notes": ["The mean ε₁ first rises through zero at 2.14 eV, but with an ε₂ of 21 that is too damped to count as a plasmon. The lowest zero that is sharp, or has little loss, is the plasmon at 15.25 eV.", "Up to 8 eV, the mean ε₂ of the transitions between bands has a local peak of 26 at 5.3 eV. It is already over 1 at 0.3 eV, the lowest energy that is looked at, so no onset is given. A clear window, in which it stays under 1 just above the plasmon, is looked for only where the plasmon lies under 5 eV.", "The absorption of a small sphere of it in water has no strong, clear peak between 0.5 and 5 eV. The sphere's plasmon needs ε₁ near −3.5 and a small ε₂."]}, "run_times": {"this_property": ["r²SCAN single point with independent-particle optics (4 atoms, 1,024 k-points, 41 empty bands, k·p interpolation between the k-points): 99 s on 4 vCPUs (AMD EPYC)."]}}